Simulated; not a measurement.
{"formula": "Tl3TaSe4", "space_group": "I-43m", "property": "Seebeck coefficient against doping and temperature", "of": {"carriers": "holes"}, "method": {"name": "Boltzmann equation at a constant relaxation time, on r²SCAN's bands with spin–orbit coupling and without rVV10", "program": "The DFT code and BoltzTraP2 26.3.1", "known_error": "In our only tests with gaps over 1 eV in r²SCAN, on three oxides and TiCoSb, whose gaps reach 2.2 eV, it fell short of all 14 measured coefficients, typically by a third."}, "notes": ["BoltzTraP2 interpolated the bands from 122 k-points that symmetry leaves distinct, and misses further points near the edges by about 2 meV.", "Each mass is that of one parabolic band with as many holes and the same conductivity or Seebeck coefficient.", "While one sign of carrier conducts, the coefficient depends on how the relaxation time changes with energy, and not on its length. The second set of values has scattering in proportion to the density of states, which in doped crystals missed measurements by more, nearly always falling short, and sometimes had the wrong sign.", "Doping only moves the Fermi level in the static crystal's bands, which is crude at 10²¹ per cm³. Phonon drag and polarons are left out, and whether the crystal can be so doped or so heated isn't calculated.", "The remaining notes are on the crystal's structure and ground state.", "The gap in r²SCAN+rVV10 is typically 20 to 30% too narrow, by our tests.", "With spin–orbit coupling a gap in r²SCAN+rVV10 is usually too narrow, so it needn't be nearer the real one than the gap without."], "caution": "Some of these results are doubtful; see the notes after them.", "structure": {"cell": {"a": 7.873}, "sites": [["Tl", "6b", 0, 0.5, 0.5], ["Ta", "2a", 0, 0, 0], ["Se", "8c", 0.176, 0.176, 0.176]], "relaxed_in": "r²SCAN+rVV10", "starting_structure": "a calculated one from the Materials Project"}, "values": {"net_doping_per_cm3": [1e+18, 1e+19, 1e+20, 1e+21], "seebeck_coefficient_microvolt_per_K": {"300 K": [658, 460, 265, 98], "600 K": [738, 539, 342, 152], "900 K": [780, 582, 384, 190]}, "seebeck_coefficient_with_scattering_by_density_of_states_microvolt_per_K": {"300 K": [600, 402, 209, 48], "600 K": [685, 487, 290, 108], "900 K": [735, 536, 339, 149]}, "conductivity_over_relaxation_time_1e18_per_ohm_m_s": {"300 K": [0.032, 0.32, 3.1, 27], "600 K": [0.025, 0.25, 2.5, 22], "900 K": [0.02, 0.2, 2.0, 18]}, "fermi_level_below_the_valence_band_top_eV": {"300 K": [-0.13, -0.07, -0.01, 0.08], "600 K": [-0.33, -0.21, -0.09, 0.05], "900 K": [-0.55, -0.37, -0.19, 0.01]}, "conductivity_mass_in_electron_masses": {"300 K": [0.89, 0.89, 0.9, 1.0], "600 K": [1.1, 1.1, 1.1, 1.3], "900 K": [1.4, 1.4, 1.4, 1.6]}, "seebeck_mass_in_electron_masses": {"300 K": [3.6, 3.6, 3.6, 3.5], "600 K": [3.3, 3.3, 3.3, 3.1], "900 K": [3.1, 3.1, 3.1, 2.9]}, "highest_power_factor_over_relaxation_time_1e10_W_per_m_K2_s": {"300 K": 30, "600 K": 51, "900 K": 63}, "doping_at_that_power_factor_per_cm3": {"300 K": 4e+20, "600 K": 7e+20, "900 K": 1e+21}, "seebeck_coefficient_at_that_power_factor_microvolt_per_K": {"300 K": 150, "600 K": 179, "900 K": 190}, "gap_of_these_bands_eV": 2.02}, "ground_state": {"method": "r²SCAN+rVV10", "program": "dft", "energy_above_hull_meV_per_atom": 0, "magnetic_order": "none"}, "notes_on_the_results": {"notes": ["The bands have a gap of 2.02 eV, against a gap of 2.45 eV without spin–orbit coupling.", "Within 0.3 eV of their top, the valence bands have maxima at N (6 valleys), at H (one valley, shared by 2 bands, 0.10 eV lower) and at a point near k = (0.81, 0.19, 0.19) (8 valleys, 0.27 eV lower). Here k is in the reciprocal axes of the conventional cell. Valleys with a barrier of under 15 meV between them count as one.", "The highest power factor is sought among the dopings of 10¹⁷ to 10²¹ per cm³ that give the coefficient the carriers' own sign, and leave the Fermi level within 0.5 eV of the gap. At 900 K it is still rising at one of those limits."]}, "run_times": {"this_property": ["r²SCAN single point, 2 runs (8 atoms): 7 s (32 k-points) and 12 s (6×6×6 k-mesh) on 4 vCPUs (AMD EPYC).", "r²SCAN single point with band energies, 2 runs (8 atoms, 32 k-points): 8 s (bands at 7 k-points) and 9 s (bands at 19 k-points) on 4 vCPUs (AMD EPYC).", "r²SCAN+SOC single point with band energies (8 atoms, 32 k-points, bands at 16 k-points): 24 s on 4 vCPUs (AMD EPYC).", "r²SCAN+SOC single point with band energies, 2 runs (8 atoms, 32 k-points): 20 s (bands at 67 k-points) and 22 s (bands at 63 k-points) on 16 vCPUs (AMD EPYC).", "BoltzTraP2, band interpolation and Boltzmann transport (8 atoms, 20 bands, 122 irreducible k-points): 9 s on 4 vCPUs (AMD EPYC).", "BoltzTraP2, band interpolation and search for valleys (8 atoms, 20 bands, 122 irreducible k-points): 3 s on 4 vCPUs (AMD EPYC).", "Together these used 16 vCPU-minutes."]}}